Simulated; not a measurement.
{"formula": "BiNbO4", "space_group": "P-1", "property": "point defect", "of": {"defect": "O vacancy", "site": ["O", "2i", 0.4599, 0.1701, 0.8612]}, "method": {"name": "DD-RSH-CAM supercell at one k-point, with the atoms held where r²SCAN left them after a search in PBEsol, and corrected for its size", "program": "VASP 6.6.1, with our DFT code for the band gap and the permittivities, and pydefect 0.10.1 for the correction", "known_error": "Seven anion vacancies' levels were 0.2 eV from measured ones on average."}, "notes": ["The remaining notes are on the crystal's structure and ground state.", "A real form can lie above another if it is made at high pressure or temperature. DFT can also misrank two forms, as r²SCAN puts rutile above anatase, and hcp Co above bcc.", "With spin–orbit coupling a gap in r²SCAN is usually too narrow, so it needn't be nearer the real one than the gap without."], "caution": "Some of these results are doubtful; see the notes after them.", "values": {"host_band_gap_eV": 4.45, "stable_charges": [2, 0], "transition_levels": [{"charges": "+2/0", "above_valence_band_eV": 3.25, "below_conduction_band_eV": 1.2}]}, "structure": {"cell": {"a": 5.543, "b": 7.651, "c": 7.973, "alpha": 77.79, "beta": 89.74, "gamma": 92.86}, "sites": [["Bi", "2i", 0.2169, 0.1667, 0.1264], ["Bi", "2i", 0.2651, 0.1219, 0.6282], ["Nb", "2i", 0.255, 0.6747, 0.1779], ["Nb", "2i", 0.2768, 0.6554, 0.6783], ["O", "2i", 0.0386, 0.8442, 0.6472], ["O", "2i", 0.0626, 0.4534, 0.7177], ["O", "2i", 0.0586, 0.894, 0.1765], ["O", "2i", 0.2011, 0.6704, 0.9515], ["O", "2i", 0.3434, 0.6808, 0.4472], ["O", "2i", 0.4209, 0.448, 0.2286], ["O", "2i", 0.4599, 0.1701, 0.8612], ["O", "2i", 0.4943, 0.104, 0.3219]], "relaxed_in": "r²SCAN", "starting_structure": "a measured one from the Crystallography Open Database"}, "ground_state": {"method": "r²SCAN", "program": "our DFT code", "energy_above_hull_meV_per_atom": 8, "magnetic_order": "none"}, "notes_on_the_results": {"notes": ["Charges from +2 to −2 were calculated, in a supercell of 72 atoms whose images lie 9.7 Å apart. There, at one mean-value k-point, away from Γ, VASP relaxed twelve defect structures with PBEsol, and then, with r²SCAN, the best at each charge that the defect held. A relaxation stops, often at its first step in the second functional, once it is predicted to gain under 4 meV more in the first or 8 meV in the second, and that gain is counted. One that runs out of steps may have up to 50 meV left. The size correction (after Kumagai and Oba) uses a static permittivity of 23 to 68 by axis. Of three sites it is on the one that is lowest at a charge of +2, by 0.06 and 0.89 eV in PBEsol. Its other charges were started only there, and on another site its levels may differ. Of the eight sites that O has, only three were calculated.", "VASP then ran DD-RSH-CAM on four of the defect's structures and on the perfect cell, with the atoms held. Those are the states that were stable in r²SCAN or might become so, and the hybrid hasn't tested any other charge. The valence-band top is the perfect cell's highest level, moved by r²SCAN's step from its k-point to the true top, and the gap of 4.5 eV is DD-RSH-CAM's by our DFT code. These values leave out spin–orbit coupling, which narrows the ground state's gap by 0.11 eV. DD-RSH-CAM's share of exact exchange falls from 100% at short range to 17% at long range, which is the inverse of the crystal's electronic permittivity, and is half way between at 0.4 Å. Where a band edge is made of d levels whose shell isn't full, DD-RSH-CAM's gap can be far too wide: by 1 to 3 eV in the monoxides from MnO to NiO (Liu et al., 2020, J. Phys.: Condens. Matter 32, 015502). In our tests it is 0.7 eV too wide in TiO₂, whose shell is empty, and in LiCoO₂, whose cobalt has no moment, it is 6.5 eV where HSE06 gives 4.2.", "As the Fermi level rises through the gap, the defect's charge goes from +2 to 0. (+2/0) lies 3.25 eV above the valence-band top and 1.20 eV below the conduction-band bottom. It takes more than one electron at once (negative U), and there the charge +1 lies 0.32 eV higher. No negative state was found to be stable in the gap.", "Counting from the valence-band top, the study from r²SCAN's energies, in HSE06's gap of 3.8 eV, has (+2/0) at 2.83 eV. That puts (+2/0) 1.01 eV below HSE06's conduction-band bottom.", "At a charge of +2, its nearest Nb (at first 1.91 Å away) moves about 0.3 Å outwards, and its nearest Bi (at first 2.24 Å away) moves about 0.3 Å outwards. At a charge of 0, its nearest Nb (at first 1.91 Å away) moves about 0.1 Å outwards, and its nearest Bi (at first 2.24 Å away) moves about 0.5 Å inwards.", "At a charge of +2, DD-RSH-CAM leaves a force of 0.8 eV/Å, net of any in the perfect cell, on an atom, so that state might gain up to some tenths of an eV by relaxing.", "The remaining notes are on the crystal's structure and ground state.", "The crystal lies 8 meV per atom above another structure of this formula, a measured one (COD 1532718) in space group Pnna.", "Without spin–orbit coupling, a wide gap in r²SCAN of an oxide of Bi is typically within about 10% of the measured edge of absorption."]}, "run_times": {"this_property": ["Our DFT code, r²SCAN DFPT permittivity and Born charges with their ground state (24 atoms, 30 k-points, further k-points of its own for the field's response): 32 s on 16 vCPUs (AMD EPYC).", "Our DFT code, RPA@r²SCAN dielectric matrix at one q-point with its ground state (24 atoms, 2 k-points, 1,377 empty bands, 150 eV screening cutoff): 46 s on 16 vCPUs (AMD EPYC).", "Our DFT code, DD-RSH-CAM single point (24 atoms, 18 k-points): 1.8 min on 16 vCPUs (AMD EPYC).", "Our DFT code, DD-RSH-CAM's screened stand-in single point with band energies (24 atoms, 18 k-points, bands at 1 k-point): 3.2 min on 16 vCPUs (AMD EPYC).", "Our DFT code, r²SCAN single point (24 atoms, 30 k-points): 16 s on 4 vCPUs (AMD EPYC).", "Our DFT code, HSE06 single point with band energies (24 atoms, 18 k-points, bands at 1 k-point): 85 s on 16 vCPUs (AMD EPYC).", "Our DFT code, r²SCAN single point with band energies (24 atoms, 64 k-points, bands at 4 k-points): 11 s on 16 vCPUs (AMD EPYC).", "Our DFT code, r²SCAN DFPT Γ-point phonons, permittivity and Born charges with their ground state (24 atoms, 30 k-points, further k-points of its own for the field's response): 92 s on 16 vCPUs (AMD EPYC).", "pydefect, finite-size charge corrections, 18 runs: 2 to 4 s each on 4 vCPUs, summing to 46 s.", "Its runs, timed or not, include those on the perfect crystal, and the semilocal search for the defect's structures."]}}